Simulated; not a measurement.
{"formula": "HoMnCu4P3", "space_group": "Pnma", "property": "relaxed structure and formation energy", "method": {"name": "r²SCAN", "program": "our DFT code", "known_error": "On magnetic metals in our tests, it missed measured formation enthalpies by 0.08 eV per atom and volumes by 2% on average. Its competing phases and elements may have used any of our builds. Put on one zero, their energies agreed within 0.13 meV per atom in nine of ten, but about one magnetic run in fifty ended in another state."}, "notes": ["A learned potential took the relaxation's first steps, and DFT finished it. No distortion of lower symmetry was looked for, except any that an order of spins or orbitals brings, so the crystal may be unstable against one.", "The hull is built from a list of measured and predicted phases of these elements, in the same method. Most of those were relaxed by a learned potential and then loosely by DFT, which in a few left the potential's cell as it was.", "A label such as Cu1 counts that element's sites, in the structure's order.", "Our list of phases has no other structure of this formula, so none was compared.", "Ho is calculated as trivalent, with its 4f electrons held in the core, so their moment and levels are left out. Its PAW file is pslibrary's, regenerated with an added f projector that was set by agreement with VASP.", "Holding 4f in the core leaves false steps in formation energy from one lanthanide to the next. The energy above the hull mostly cancels these steps. A frozen 4f shell overstates the lanthanides' contraction.", "r²SCAN can give a metal moments that are too large, or that the real one lacks, and can choose the wrong order."], "caution": "Some of these results are doubtful; see the notes after them.", "structure": {"cell": {"a": 12.551, "b": 3.761, "c": 10.81}, "sites": [["Ho", "4c", 0.2084, 0.25, 0.0792], ["Mn", "4c", 0.4811, 0.25, 0.208], ["Cu", "4c", 0.1789, 0.25, 0.7838], ["Cu", "4c", 0.1956, 0.25, 0.3701], ["Cu", "4c", 0.435, 0.25, 0.9597], ["Cu", "4c", 0.4943, 0.25, 0.5878], ["P", "4c", 0.122, 0.25, 0.5784], ["P", "4c", 0.3709, 0.25, 0.755], ["P", "4c", 0.3847, 0.25, 0.4053]], "relaxed_in": "r²SCAN", "before_relaxation": {"source": "a calculated one from the Materials Project", "space_group": "Pnma", "cell": {"a": 12.524, "b": 3.772, "c": 10.839}, "sites": [["Ho", "4c", 0.2075, 0.25, 0.0841], ["Mn", "4c", 0.4781, 0.25, 0.2139], ["Cu", "4c", 0.1822, 0.25, 0.7859], ["Cu", "4c", 0.1925, 0.25, 0.3745], ["Cu", "4c", 0.4348, 0.25, 0.9628], ["Cu", "4c", 0.4942, 0.25, 0.5871], ["P", "4c", 0.121, 0.25, 0.5849], ["P", "4c", 0.376, 0.25, 0.7578], ["P", "4c", 0.3829, 0.25, 0.4059]]}}, "values": {"formation_energy_eV_per_atom": -0.605, "energy_above_hull_meV_per_atom": 0, "band_gap_eV": 0.0, "states_at_fermi_level_per_eV_per_atom": 0.05, "unenhanced_sommerfeld_coefficient_mJ_per_K2_per_mol_of_atoms": 0.11, "density_g_per_cm3": 7.38, "volume_Å3_per_atom": 14.17, "magnetic_order_without_4f_moments": "antiferromagnetic", "kind_of_order_is_decided_in_this_method": true, "net_moment_without_4f_moments_μB_per_formula_unit": 0.0, "dimensions_of_bonding": 3, "is_polar": false, "nearest_neighbours_Å": {"Cu–P": 2.33, "Mn–P": 2.45, "Ho–P": 2.84}, "neighbours": {"Ho": "6 P (2 at 2.84, 2 at 2.85 and 2 at 2.90 Å) and 10 Cu at 3.12 to 3.24 Å [HoP₆ trigonal prism]", "Mn": "5 P (1 at 2.45, 2 at 2.67 and 2 at 2.68 Å) and 8 Cu at 2.75 to 2.92 Å", "Cu1 and Cu4": "4 P at 2.33 to 2.43 Å, 3 Cu at 2.62 to 2.70 Å, 2 Mn at 2.87 to 2.92 Å and 3 Ho at 3.16 to 3.24 Å [CuP₄ tetrahedron, angles 100 to 114°]", "Cu2": "4 P (3 at 2.40 and 1 at 2.43 Å), 4 Cu (2 at 2.62 and 2 at 2.68 Å), 1 Mn at 2.82 Å and 3 Ho (1 at 3.15 and 2 at 3.18 Å) [CuP₄ tetrahedron, angles 103 to 115°]", "Cu3": "4 P (1 at 2.35, 1 at 2.38 and 2 at 2.39 Å), 4 Cu (2 at 2.64 and 2 at 2.68 Å), 3 Mn (1 at 2.75 and 2 at 2.82 Å) and 1 Ho at 3.12 Å [CuP₄ tetrahedron, angles 100 to 114°]", "P1 and P2": "5 Cu at 2.33 to 2.43 Å, 2 Mn at 2.67 to 2.68 Å and 2 Ho at 2.84 to 2.85 Å", "P3": "6 Cu at 2.40 to 2.43 Å, 1 Mn at 2.45 Å and 2 Ho at 2.90 Å"}, "shortest_distances_of_other_pairs_Å": {"Ho–Mn": 3.66, "Ho–Ho": 3.76, "Mn–Mn": 3.76}, "lowest_mixture_of_other_formulas": [{"formula": "HoCu2P2", "space_group": "P-3m1", "share_of_atoms": 0.556, "formation_energy_eV_per_atom": -0.846, "structure_is_from": "Alexandria"}, {"formula": "MnCu2P", "space_group": "I4_1/amd", "share_of_atoms": 0.444, "formation_energy_eV_per_atom": -0.297, "structure_is_from": "our own calculations"}], "energy_above_that_mixture_meV_per_atom": -3}, "notes_on_the_results": {"notes": ["The states at the Fermi level are averaged over about 0.1 eV. Its bands overlap so little that this average may be what gives it most of them, so they and the Sommerfeld coefficient are only rough.", "Through its 6 P, Ho shares faces with 2 Ho, edges with 2 Mn and 10 Cu, and corners with 6 Mn and 12 Cu. Through its 5 P, Mn shares edges with 2 Ho, 2 Mn and 8 Cu, and corners with 6 Ho and 10 Cu. Through its 4 P, each Cu shares edges with 1 to 3 Ho, 1 to 3 Mn and 3 to 4 Cu, and corners with 2 to 6 Ho, 1 to 5 Mn and 8 to 13 Cu (Cu–P–Cu 101 to 146°).", "The formation energy is relative to hcp Ho (taken without spin, though weak 5d moments would lower that metal by about 20 meV per atom in r²SCAN with 4f frozen), antiferromagnetic δ-Mn (lower in r²SCAN than its usual form), fcc Cu and black P (measured enthalpies usually start from red P or else from white P, which lies higher).", "The relaxed crystal is itself among the listed phases, one from the Materials Project, and the Materials Project or the COD lists a sample in its space group.", "It has no gap, as the valence and conduction bands overlap, by at least 0.10 eV.", "Its bands, in r²SCAN, touch or overlap only slightly, and that functional can close a real gap."]}, "run_times": {"relaxation_and_ground_state": ["The learned potential PET-OMat, first guess at the structure, which DFT may not use (36 atoms): 11 s on 4 vCPUs (AMD EPYC).", "Our DFT code, r²SCAN single point (36 atoms, 20 k-points, spin-polarised): 70 s on 4 vCPUs (Intel Xeon).", "Our DFT code, r²SCAN single point, 18 runs (spin-polarised): from 30 s (36 atoms, 84 k-points, light settings) to 4.5 min (72 atoms, 54 k-points, light settings) on 16 vCPUs, summing to 33 min.", "Our DFT code, r²SCAN relaxation, 2 runs (36 atoms, 84 k-points, spin-polarised): 2.4 min (6 steps) and 3.4 min (5 steps) on 16 vCPUs (Intel Xeon).", "Our DFT code, r²SCAN single point with band energies, 3 runs (36 atoms, 180 k-points, spin-polarised): from 3.0 min (bands at 8 k-points) to 6.5 min (bands at 120 k-points) on 16 vCPUs (Intel Xeon), summing to 13 min.", "Together these used 14 vCPU-hours."]}}